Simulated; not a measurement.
{"material": "amorphous SiO₂/largely crystalline HfO₂ with an oxide layer of 50% C and 50% Dy", "family": "dipole layers between amorphous silica and largely crystalline hafnia", "design": {"dopant": "Dy", "codopant": "C", "share": 50}, "added_cations_1e14_per_cm2": {"C": 3.63, "Dy": 3.63}, "method": "Learned potentials made this structure. NEP89 quenched the two films, and PET-MAD relaxed them, and then, with every mass set to 25 u, melted the middle of the stack at 5000 K, held it at 3200 K for 4.5 ps, cooled it to 1400 K in 9 ps and then to 100 K, and relaxed it. r²SCAN in our DFT code at 500 eV (PAW, Γ point, dipole correction) then relaxed it for up to 12 steps, towards 0.12 eV/Å. Atoms tagged 0 stayed where the potentials put them, and those tagged 2 moved as one body. The undoped stacks' and crystalline oxides' values were calculated beforehand in our DFT code, with the same PAW files. A threshold shift is the vacuum step of a blank, which is the same stack with a layer of HfO₂, less this stack's. The learned potential is poor for open 4f shells, so it melted Y in place of Dy, and only the DFT relaxation tells the two apart. There Dy is trivalent, with its 4f electrons held in the core, so their levels are left out of the gap. In trials with C alone, no chain of bonds joined the silica to the hafnia in 12 of 16 cells. The shift of such a cell is that of two separate faces with the oxide between them, and not of a bonded gate stack. About half of the carbon was free CO₂.", "check_against_measurements": "This method missed its check: for six elements, differences between mean shifts were 0.32 V off, where 0.25 was allowed and predicting no change gives 0.44. That supports a large change's direction, and not its size. The other quantities are unchecked. No measured shift was compared for C. Measured with Dy alone, in other stacks: about −0.25 V from a 1 nm cap, of which an unknown share reached the interface (Van Elshocht et al., Journal of Vacuum Science and Technology B 27, 209, 2009).", "limits": "There is no silicon channel, gate metal or fixed charge, and the layer was put at the interface by hand. The potentials have no explicit long-range electrostatics. PET-MAD's energies favour large dipoles more than r²SCAN's do, so it probably exaggerates differences between layers. The slab's free faces can set its gap. The melt's height is fixed by an assumed volume for each oxide, which the added thickness mostly repeats.", "note": "This is one small glass. Its step scatters from glass to glass by 0.6 to 1.2 V, depending on the layer, so only the mean of many is a prediction. A state's shares are as our DFT code divides it among the atoms, and another division would give other shares.", "caution": "Some of these results are doubtful; see the notes after them.", "zero_of_the_shifts": "The blank only adds HfO₂ to HfO₂, which should shift nothing, yet its vacuum step lies 0.26 ± 0.05 V from that of the stack with no layer, for an unknown cause. So the zero of these shifts is unsure by about that much, and those from the blank were mostly more negative than the measured ones.", "threshold_shift_of_all_cells_V": {"mean": -0.302, "standard_error": 0.087, "cells": 124, "mean_from_the_stack_with_no_layer": -0.033}, "r2SCAN": {"vacuum_step_hafnia_less_silica_eV": -2.35, "slab_gap_eV": 3.291, "highest_filled_state_shares": {"Si": 0.03, "O": 0.95, "Hf": 0.0, "C": 0.0, "Dy": 0.02}, "lowest_empty_state_shares": {"Si": 0.0, "O": 0.4, "Hf": 0.6, "C": 0.0, "Dy": 0.0}, "threshold_shift_V": 0.484, "largest_force_left_eV_per_angstrom": 0.424, "dopants": {"C": {"effective_coordination_number": 2.49, "oxygen_bond_angstrom": 1.219, "share_of_its_oxygens_on_Si": 0.0, "share_of_its_oxygens_on_Hf": 0.4}, "Dy": {"effective_coordination_number": 4.87, "oxygen_bond_angstrom": 2.216, "share_of_its_oxygens_on_Si": 0.32, "share_of_its_oxygens_on_Hf": 0.53}}, "Si_O_Si_bridges": 45, "oxygens_on_one_Si": 6, "O_O_bonds": 0}, "structure_from_the_learned_potentials": {"cell_angstrom": [10.5, 10.5, 30.0], "elements": "Si O O O O Si O Si O O O O O O O O Si O O O O Si Si O Si Si Si Si O O O O O O O O O Si O O O Si Si O O O Si O Si Si Si Si O O Si O O O O O O O Si Si O O Si Si O Si O O O O O O O Hf O O O O O O Hf Hf Hf Hf Hf Hf Hf O O Hf Hf Hf Hf Hf Hf Hf Hf Hf Hf O O O O O Hf O O O Hf O O Hf O O O O O O O O O O O O O Hf O O Hf O O O O O Hf O O O O O O O O O C O O O O C Dy O O Dy O O C Dy Dy O C O", "tags": "0000011001100101111111111000100010000001101111100111010010010100111111102211121211121211122221211111122122122111212211122212221222112222111221121111111111111111111111", "positions_angstrom": [[9.438, 1.567, 7.415], [3.667, 6.087, 7.574], [10.252, 8.343, 5.794], [7.912, 2.169, 7.568], [0.241, 3.894, 8.696], [1.95, 6.517, 11.71], [1.325, 1.846, 16.499], [0.986, 3.529, 7.323], [6.335, 0.138, 7.329], [6.862, 3.758, 13.667], [5.007, 0.152, 10.909], [3.45, 8.221, 9.098], [4.907, 9.695, 5.438], [1.357, 1.533, 11.049], [9.073, 8.654, 8.294], [1.875, 3.366, 12.635], [0.464, 4.261, 12.594], [5.618, 1.584, 14.057], [1.332, 6.07, 10.208], [7.311, 9.857, 11.961], [4.972, 9.722, 13.339], [6.227, 6.905, 10.727], [8.728, 0.093, 12.309], [1.172, 5.677, 12.856], [0.043, 5.167, 9.739], [6.342, 1.71, 7.685], [2.511, 9.424, 8.508], [1.383, 8.343, 5.998], [9.35, 7.088, 12.947], [2.467, 2.821, 7.445], [5.47, 8.047, 7.378], [5.261, 2.635, 6.868], [10.17, 4.36, 11.12], [9.355, 0.16, 6.634], [1.267, 4.969, 6.649], [10.402, 2.577, 6.559], [9.43, 6.233, 9.035], [3.481, 10.419, 5.849], [10.253, 1.352, 8.809], [1.548, 10.109, 9.602], [5.34, 6.359, 9.474], [2.72, 5.62, 6.328], [4.373, 0.548, 14.039], [6.31, 2.385, 11.66], [5.791, 1.957, 9.189], [5.398, 8.107, 11.413], [2.522, 2.065, 11.98], [7.583, 8.795, 6.049], [6.082, 9.27, 6.514], [5.241, 1.719, 10.654], [5.719, 9.568, 11.911], [8.994, 7.692, 9.558], [2.229, 6.995, 5.564], [9.51, 0.504, 10.953], [9.071, 9.065, 6.705], [2.196, 9.582, 5.279], [1.396, 8.018, 12.146], [1.453, 8.596, 7.604], [3.56, 4.339, 5.661], [7.488, 7.616, 10.059], [3.37, 10.364, 7.49], [3.495, 6.126, 11.772], [4.518, 7.212, 8.387], [3.714, 2.834, 6.348], [9.812, 9.623, 13.033], [9.889, 8.347, 10.699], [10.258, 8.202, 12.292], [6.86, 2.249, 13.221], [3.132, 1.109, 13.132], [0.39, 0.664, 10.104], [3.86, 2.563, 11.084], [3.457, 1.497, 5.418], [0.263, 9.783, 22.694], [3.767, 2.01, 22.902], [0.445, 8.805, 18.985], [0.81, 10.24, 16.605], [2.23, 0.524, 20.505], [7.266, 0.537, 24.283], [5.223, 3.253, 21.114], [7.262, 9.783, 22.696], [7.2, 1.838, 19.991], [3.7, 3.993, 19.203], [2.079, 3.226, 21.126], [5.514, 6.944, 24.714], [7.074, 3.878, 20.443], [3.765, 0.536, 24.282], [6.901, 5.34, 17.195], [7.072, 10.436, 20.581], [1.86, 7.198, 19.161], [2.014, 8.374, 23.179], [9.014, 3.128, 23.198], [9.012, 4.502, 24.668], [2.015, 1.687, 24.718], [9.139, 7.86, 19.226], [5.514, 8.374, 23.178], [0.454, 10.017, 20.64], [2.79, 0.172, 17.117], [3.596, 2.104, 20.183], [5.985, 7.398, 19.305], [3.946, 5.198, 20.716], [3.716, 9.404, 20.487], [7.263, 5.794, 24.293], [3.763, 5.794, 24.292], [5.609, 8.692, 21.037], [9.013, 6.943, 24.714], [5.512, 9.748, 24.646], [3.172, 9.255, 18.495], [2.012, 4.502, 24.667], [5.515, 3.126, 23.199], [2.009, 5.96, 17.732], [5.928, 5.643, 20.397], [3.269, 1.697, 18.245], [0.264, 5.793, 24.292], [3.978, 7.796, 15.263], [3.762, 4.534, 22.714], [0.265, 0.537, 24.282], [9.678, 1.255, 16.845], [9.343, 0.512, 20.087], [10.379, 6.311, 19.624], [0.263, 4.535, 22.712], [5.514, 4.502, 24.667], [7.264, 4.536, 22.712], [1.954, 8.516, 21.092], [0.264, 2.012, 22.903], [9.017, 9.746, 24.647], [2.013, 6.943, 24.712], [4.98, 0.54, 20.362], [3.764, 7.258, 22.897], [0.263, 7.257, 22.895], [9.014, 8.373, 23.179], [7.772, 6.476, 18.855], [9.053, 3.603, 20.961], [2.016, 3.126, 23.198], [9.015, 1.686, 24.72], [7.264, 7.257, 22.896], [7.266, 2.012, 22.904], [0.438, 3.444, 18.877], [5.628, 6.874, 17.493], [0.43, 4.538, 20.536], [5.517, 1.686, 24.721], [2.015, 9.749, 24.647], [3.918, 7.184, 19.826], [9.126, 8.576, 21.064], [3.759, 9.782, 22.694], [6.537, 5.747, 11.79], [9.855, 3.938, 13.661], [5.356, 4.218, 16.432], [8.228, 1.37, 13.204], [5.055, 7.607, 14.899], [4.591, 5.034, 14.504], [3.892, 0.216, 15.531], [2.03, 5.813, 20.703], [7.544, 3.878, 18.499], [8.433, 9.102, 16.227], [4.809, 4.598, 12.406], [3.388, 3.586, 15.649], [9.042, 8.396, 16.932], [2.268, 3.815, 17.513], [7.819, 9.787, 15.546], [6.145, 7.424, 14.528], [0.383, 0.969, 16.618], [8.288, 5.419, 13.713], [9.1, 2.254, 18.755], [8.129, 5.654, 15.84], [4.447, 4.278, 15.514], [7.29, 9.1, 19.103]]}, "structure_after_r2SCAN": {"cell_angstrom": [10.5, 10.5, 30.0], "elements": "Si O O O O Si O Si O O O O O O O O Si O O O O Si Si O Si Si Si Si O O O O O O O O O Si O O O Si Si O O O Si O Si Si Si Si O O Si O O O O O O O Si Si O O Si Si O Si O O O O O O O Hf O O O O O O Hf Hf Hf Hf Hf Hf Hf O O Hf Hf Hf Hf Hf Hf Hf Hf Hf Hf O O O O O Hf O O O Hf O O Hf O O O O O O O O O O O O O Hf O O Hf O O O O O Hf O O O O O O O O O C O O O O C Dy O O Dy O O C Dy Dy O C O", "tags": "0000011001100101111111111000100010000001101111100111010010010100111111102211121211121211122221211111122122122111212211122212221222112222111221121111111111111111111111", "positions_angstrom": [[9.438, 1.567, 7.415], [3.667, 6.087, 7.574], [10.252, 8.343, 5.794], [7.912, 2.169, 7.568], [0.241, 3.894, 8.696], [1.967, 6.496, 11.681], [0.832, 1.746, 16.403], [0.986, 3.529, 7.323], [6.335, 0.138, 7.329], [6.812, 3.795, 13.675], [5.034, 0.218, 10.98], [3.45, 8.221, 9.098], [4.907, 9.695, 5.438], [1.6, 1.656, 10.766], [9.073, 8.654, 8.294], [1.667, 3.177, 12.702], [0.419, 4.255, 12.62], [5.593, 1.587, 14.028], [1.329, 6.041, 10.2], [7.377, 9.933, 11.939], [5.035, 9.699, 13.381], [6.264, 6.965, 10.704], [8.794, 0.156, 12.349], [1.261, 5.601, 12.828], [0.025, 5.155, 9.743], [6.342, 1.71, 7.685], [2.511, 9.424, 8.508], [1.383, 8.343, 5.998], [9.408, 7.09, 12.958], [2.467, 2.821, 7.445], [5.47, 8.047, 7.378], [5.261, 2.635, 6.868], [10.126, 4.384, 11.146], [9.355, 0.16, 6.634], [1.267, 4.969, 6.649], [10.402, 2.577, 6.559], [9.43, 6.233, 9.035], [3.481, 10.419, 5.849], [10.253, 1.352, 8.809], [1.531, 10.061, 9.618], [5.355, 6.379, 9.488], [2.72, 5.62, 6.328], [4.355, 0.53, 14.011], [6.421, 2.407, 11.645], [5.784, 1.968, 9.194], [5.456, 8.17, 11.401], [2.547, 2.093, 11.954], [7.583, 8.795, 6.049], [6.082, 9.27, 6.514], [5.294, 1.772, 10.686], [5.782, 9.619, 11.937], [9.021, 7.704, 9.554], [2.229, 6.995, 5.564], [9.702, 0.637, 11.092], [9.071, 9.065, 6.705], [2.196, 9.582, 5.279], [1.412, 7.987, 12.144], [1.453, 8.596, 7.604], [3.56, 4.339, 5.661], [7.508, 7.67, 10.028], [3.37, 10.364, 7.49], [3.527, 6.159, 11.726], [4.518, 7.212, 8.387], [3.714, 2.834, 6.348], [9.831, 9.624, 13.06], [9.89, 8.378, 10.709], [10.286, 8.218, 12.292], [6.861, 2.278, 13.24], [3.138, 1.051, 13.046], [0.48, 0.726, 10.084], [3.955, 2.672, 11.187], [3.457, 1.497, 5.418], [-0.27, 9.79, 22.541], [3.235, 2.016, 22.749], [-0.075, 8.818, 18.85], [0.468, 10.106, 16.36], [1.705, 0.517, 20.392], [6.733, 0.544, 24.13], [4.688, 3.262, 20.951], [6.729, 9.79, 22.543], [6.658, 1.831, 19.792], [3.133, 3.98, 19.033], [1.551, 3.229, 20.979], [4.981, 6.951, 24.561], [6.554, 3.854, 20.243], [3.233, 0.542, 24.128], [6.488, 5.364, 16.986], [6.536, 10.424, 20.418], [1.318, 7.174, 19.001], [1.482, 8.381, 23.025], [8.482, 3.134, 23.045], [8.48, 4.508, 24.514], [1.483, 1.694, 24.565], [8.618, 7.862, 19.082], [4.982, 8.381, 23.025], [-0.063, 10.02, 20.495], [2.423, 0.182, 16.896], [3.068, 2.092, 20.039], [5.441, 7.376, 19.094], [3.41, 5.183, 20.541], [3.192, 9.397, 20.324], [6.731, 5.801, 24.14], [3.231, 5.801, 24.139], [5.082, 8.668, 20.874], [8.481, 6.95, 24.56], [4.98, 9.755, 24.492], [2.723, 9.293, 18.326], [1.48, 4.508, 24.514], [4.983, 3.133, 23.046], [1.448, 5.94, 17.579], [5.398, 5.623, 20.187], [2.738, 1.646, 18.14], [-0.269, 5.8, 24.138], [3.258, 7.685, 14.912], [3.23, 4.541, 22.56], [-0.268, 0.544, 24.128], [9.249, 0.998, 16.805], [8.796, 0.51, 20.005], [9.837, 6.301, 19.483], [-0.269, 4.542, 22.559], [4.981, 4.509, 24.514], [6.732, 4.543, 22.559], [1.429, 8.512, 20.938], [-0.268, 2.019, 22.75], [8.484, 9.753, 24.493], [1.48, 6.95, 24.559], [4.463, 0.534, 20.236], [3.232, 7.264, 22.744], [-0.269, 7.264, 22.742], [8.482, 8.38, 23.026], [7.247, 6.493, 18.679], [8.522, 3.588, 20.815], [1.484, 3.133, 23.045], [8.483, 1.693, 24.567], [6.731, 7.264, 22.742], [6.734, 2.019, 22.751], [-0.099, 3.408, 18.738], [5.108, 6.793, 17.291], [-0.104, 4.523, 20.381], [4.985, 1.693, 24.568], [1.483, 9.756, 24.494], [3.378, 7.164, 19.648], [8.587, 8.562, 20.92], [3.227, 9.789, 22.54], [6.63, 5.826, 11.779], [9.822, 4.05, 13.736], [5.112, 4.093, 16.184], [8.241, 1.4, 13.275], [4.292, 7.317, 14.554], [4.088, 4.44, 14.243], [3.766, 0.217, 15.48], [1.493, 5.799, 20.549], [7.121, 3.896, 18.324], [8.079, 8.816, 15.949], [4.889, 4.643, 12.31], [3.096, 3.273, 15.8], [8.684, 8.326, 16.82], [1.685, 3.799, 17.357], [7.485, 9.302, 15.093], [5.335, 6.932, 14.202], [-0.042, 0.792, 16.499], [8.234, 5.479, 13.648], [8.578, 2.198, 18.587], [7.744, 5.878, 15.707], [4.102, 3.934, 15.4], [6.755, 9.098, 18.941]]}, "notes_on_the_results": {"known_limit": "Where our DFT code holds a lanthanide's 4f shell in the core, it uses pslibrary's PAW files with an added f projector. That projector was set by agreement with VASP, so a repeat in VASP isn't wholly independent. "}, "run_times": ["melt and quench of 2 cells with the learned potential PET-MAD, 64 runs (166 atoms): 3,417 to 6,874 s each on 4 vCPUs (AMD EPYC, Intel Xeon).", "r²SCAN relaxation in our DFT code, 124 runs (166 atoms): 164 to 922 s each on 16 vCPUs (AMD EPYC, Intel Xeon).", "HSE06 single point in our DFT code, 4 runs (166 atoms): 474 to 797 s each on 16 vCPUs (AMD EPYC, Intel Xeon)."]}